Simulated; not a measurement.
{"material": "Pt₃Pb on GaN(0001)", "family": "contacts to nitride semiconductors", "design": {"semiconductor": "GaN", "face": "(0001)", "contact": "Pt3Pb"}, "name": "Pt₃Pb on GaN(0001)", "semiconductor": "GaN", "semiconductor_face": "(0001)", "contact": "Pt3Pb", "contact_structure": "relaxed from COD 1523554", "contact_space_group": "Pm-3m", "spin": "none, so any magnetic order is left out", "terminating_element": null, "segregated_element": null, "method": "Periodic cells of alternating semiconductor and contact, each with two interfaces and its own orientation of the contact, which takes the strain. The learned potential PET-MAD chose each cell's endings and arrangement. Our DFT code then relaxed all but the semiconductor's middle in r²SCAN (PAW, 480 eV). A barrier joins r²SCAN's Fermi level to the bulk's HSE06 band edges through the electrostatic potential in that middle, with spin–orbit coupling in the valence edge. It is the named face's, and the interface energy is the mean of that face's and the opposite one's. The interface energy is against the bulk semiconductor and the strained contact, whose strain energy is the learned potential's, at the chemical potentials given, which are in the middle of any range that is left free, and against the pure element for any added atoms. That with no reservoir has each cell at the potentials that favour it least, of those that the two crystals allow. A relaxation has settled once its forces are under 0.12 eV/Å and the next step promises under 0.03 eV, or once they are under 0.35 eV/Å and two steps have gained under 0.03 eV.", "check_against_measurements": {"summary": "This method failed its comparison with measurements on such contacts. Against published electron barriers of 13 contacts on GaN and AlN, it was 1.16 eV off (root mean square), though studies of n-type and p-type layers differ by more than that among themselves. Within one study, the difference between two contacts was 1.00 eV off, which is worse than the 0.42 eV of predicting none. AlGaN₂, BN, most compounds and interface energies are unchecked. That comparison came before the search was made to favour stoichiometric faces, and a rerun of most of its cases was still worse than predicting none. The calculated gaps of GaN and AlN are 3.15 and 5.61 eV, against a measured 3.43 (Liu et al., MRS Proceedings) and 6.02 (Physical Review B 82, 075208, 2010). So these values are this method's, and aren't known to be a real contact's.", "properties": {}}, "notes": ["on this polar face the barrier is rough, as the potential's slope in the semiconductor's middle is followed in a straight line to the face", "every interface is clean and at 0 K; the search lets the outer 3 to 4 Å of each crystal mix, which for a reactive metal can take up most or all of the contact, as that may be only 11 Å thick", "the search is short and can miss the lowest arrangement, and the barriers have no image lowering or band bending", "the k-mesh is shifted to leave out the zone's centre, so states at a band's very edge aren't sampled; a negative barrier means that the Fermi level lies in the band, and its size is rough", "VASP supplied the band edges' small steps from the k-mesh to the true extrema, and the spin–orbit shift", "in choosing the cells, any more or less N than a stoichiometric face has was priced at whichever end of the semiconductor's range of chemical potentials favours it least", "the search could add or remove outer atoms, so the element that meets the contact needn't be the one that usually ends this face"], "electron_barrier_eV": 1.46, "hole_barrier_eV": 1.7, "hse06_band_gap_eV": 3.15, "interface_energy_J_per_m2": 0.78, "interface_energy_with_no_reservoir_J_per_m2": 0.98, "values_are": "means over the cells", "cells_without_a_result": 0, "barrier_standard_error_eV": 0.19, "barrier_standard_error_is": "from the 0.27 eV by which such a contact's cells usually scatter", "chemical_potentials_against_the_elements_eV": {"Ga": -0.65, "N": -0.65, "Pt": -0.08, "Pb": -0.24}, "cells": [{"contact_face": "(111)", "contact_strains_percent": [-4.6, -4.6], "area_angstrom2": 26.4, "formula": "Ga26N24Pb6Pt18", "electron_barrier_eV": 1.6, "hole_barrier_eV": 1.55, "interface_energy_J_per_m2": 0.24, "rough_electron_barrier_at_the_opposite_face_eV": 1.19, "k_mesh": [6, 6, 1], "largest_force_eV_per_angstrom": 0.087, "relaxation_settled": true, "thickest_mixed_layer_angstrom": 0.0, "contact_atoms": 24, "contact_atoms_over_3.6_angstrom_from_the_semiconductors": 17, "structure_from_the_learned_potential": {"lattice_angstrom": [[0.0, 5.523, 0.0], [-4.783, -2.761, 0.0], [1.6, 0.924, 38.034]], "species": ["Pb", "Pt", "Pt", "Pt", "Pb", "Pt", "Pt", "Pt", "Ga", "Ga", "N", "N", "N", "Ga", "Ga", "Ga", "N", "N", "N", "Ga", "Ga", "Ga", "N", "N", "N", "Ga", "Ga", "Ga", "N", "N", "N", "Ga", "Ga", "Ga", "N", "N", "N", "Ga", "Ga", "Ga", "N", "N", "N", "Ga", "Ga", "Ga", "N", "N", "N", "Ga", "Ga", "Ga", "N", "N", "N", "Ga", "Ga", "Ga", "Pt", "Pt", "Pt", "Pb", "Pb", "Pt", "Pt", "Pt", "Pt", "Pb", "Pt", "Pt", "Pt", "Pb", "Pt", "Pt"], "cartesian_positions_angstrom": [[-1.597, 4.599, -14.472], [-3.99, 0.455, -14.459], [-3.99, -2.303, -14.459], [-1.595, 1.839, -14.459], [-3.186, 1.841, -12.038], [-3.208, -0.922, -11.834], [-0.784, 3.202, -11.836], [-0.786, 0.478, -11.837], [-1.592, -0.922, -9.967], [-4.784, -0.923, -9.926], [-1.591, -0.92, -8.101], [-4.78, -0.921, -8.07], [-3.186, 1.84, -8.106], [-3.181, 0.069, -7.458], [-1.654, 2.732, -7.457], [-4.722, 2.722, -7.458], [-3.186, -0.009, -5.509], [-0.006, 0.003, -5.509], [-1.588, 2.767, -5.508], [0.001, 1.842, -4.868], [-1.592, -0.92, -4.865], [-3.187, 1.841, -4.871], [0.0, 1.841, -2.917], [-1.594, -0.92, -2.917], [-3.188, 1.841, -2.917], [-3.188, 0.0, -2.277], [0.0, 0.0, -2.277], [-1.594, 2.761, -2.277], [-3.188, 0.0, -0.32], [0.0, 0.0, -0.32], [-1.594, 2.761, -0.32], [0.0, 1.841, 0.32], [-1.594, -0.92, 0.32], [-3.188, 1.841, 0.32], [0.0, 1.841, 2.277], [-1.594, -0.92, 2.277], [-3.188, 1.841, 2.277], [-3.188, 0.0, 2.917], [0.0, 0.0, 2.917], [-1.594, 2.761, 2.917], [-3.19, -0.0, 4.866], [-0.002, -0.001, 4.877], [-1.595, 2.761, 4.876], [0.005, 1.844, 5.506], [-1.602, -0.918, 5.506], [-3.189, 1.834, 5.506], [-4.773, -0.914, 7.462], [-3.19, 1.827, 7.462], [-1.61, -0.915, 7.463], [-0.003, -0.001, 8.063], [-1.596, 2.761, 8.07], [-3.192, 0.001, 8.142], [-0.004, 5.522, 9.996], [-1.598, 2.76, 10.01], [-3.192, -0.001, 10.164], [-1.55, 4.583, 10.707], [-0.042, 1.808, 10.708], [-3.2, 1.89, 10.708], [-0.893, 4.164, 13.075], [-0.744, 1.449, 13.075], [-3.169, 2.677, 13.074], [-3.196, 0.002, 13.708], [-0.003, 5.523, 15.607], [-2.374, 1.37, 16.142], [-0.002, 2.788, 16.144], [-2.415, 4.131, 16.142], [-3.997, -1.391, 18.543], [-1.596, 2.761, 18.599], [-3.99, 1.393, 18.546], [-1.582, -0.004, 18.544], [-0.798, 4.143, 21.052], [-3.188, -0.002, 21.026], [-0.795, 1.377, 21.053], [-3.19, 2.758, 21.055]]}, "structure_relaxed_in_r2scan": {"lattice_angstrom": [[0.0, 5.523, 0.0], [-4.783, -2.761, 0.0], [1.578, 0.89, 38.135]], "species": ["Pb", "Pt", "Pt", "Pt", "Pb", "Pt", "Pt", "Pt", "Ga", "Ga", "N", "N", "N", "Ga", "Ga", "Ga", "N", "N", "N", "Ga", "Ga", "Ga", "N", "N", "N", "Ga", "Ga", "Ga", "N", "N", "N", "Ga", "Ga", "Ga", "N", "N", "N", "Ga", "Ga", "Ga", "N", "N", "N", "Ga", "Ga", "Ga", "N", "N", "N", "Ga", "Ga", "Ga", "N", "N", "N", "Ga", "Ga", "Ga", "Pt", "Pt", "Pt", "Pb", "Pb", "Pt", "Pt", "Pt", "Pt", "Pb", "Pt", "Pt", "Pt", "Pb", "Pt", "Pt"], "cartesian_positions_angstrom": [[-1.597, 4.602, -14.556], [-3.994, 0.448, -14.491], [-3.996, -2.29, -14.495], [-1.583, 1.842, -14.499], [-3.189, 1.835, -12.128], [-3.212, -0.926, -11.819], [-0.787, 3.196, -11.819], [-0.785, 0.475, -11.818], [-1.594, -0.923, -9.962], [-4.785, -0.926, -9.91], [-1.594, -0.922, -8.096], [-4.782, -0.922, -8.056], [-3.188, 1.84, -8.108], [-3.183, 0.068, -7.455], [-1.656, 2.73, -7.454], [-4.724, 2.721, -7.454], [-3.186, -0.007, -5.502], [-0.006, 0.0, -5.502], [-1.589, 2.766, -5.502], [0.0, 1.84, -4.869], [-1.594, -0.921, -4.864], [-3.188, 1.84, -4.87], [0.0, 1.841, -2.917], [-1.594, -0.92, -2.917], [-3.188, 1.841, -2.917], [-3.188, 0.0, -2.277], [0.0, 0.0, -2.277], [-1.594, 2.761, -2.277], [-3.188, 0.0, -0.32], [0.0, 0.0, -0.32], [-1.594, 2.761, -0.32], [0.0, 1.841, 0.32], [-1.594, -0.92, 0.32], [-3.188, 1.841, 0.32], [0.0, 1.841, 2.277], [-1.594, -0.92, 2.277], [-3.188, 1.841, 2.277], [-3.188, 0.0, 2.917], [0.0, 0.0, 2.917], [-1.594, 2.761, 2.917], [-3.189, 0.0, 4.856], [-0.001, -0.0, 4.868], [-1.595, 2.761, 4.868], [0.006, 1.845, 5.504], [-1.602, -0.916, 5.504], [-3.19, 1.833, 5.504], [-4.769, -0.912, 7.449], [-3.191, 1.824, 7.449], [-1.611, -0.911, 7.45], [-0.002, 0.001, 8.062], [-1.596, 2.762, 8.062], [-3.19, 0.001, 8.147], [-0.002, 5.523, 9.986], [-1.596, 2.762, 9.983], [-3.191, 0.001, 10.157], [-1.546, 4.577, 10.706], [-0.051, 1.809, 10.71], [-3.194, 1.9, 10.709], [-0.912, 4.173, 13.069], [-0.716, 1.471, 13.075], [-3.154, 2.655, 13.071], [-3.186, 0.007, 13.725], [0.0, 5.531, 15.611], [-2.361, 1.375, 16.185], [-0.003, 2.806, 16.18], [-2.42, 4.134, 16.187], [-4.003, -1.397, 18.587], [-1.595, 2.763, 18.622], [-3.992, 1.403, 18.587], [-1.574, -0.004, 18.586], [-0.805, 4.128, 21.132], [-3.192, -0.013, 20.96], [-0.801, 1.371, 21.135], [-3.191, 2.746, 21.141]]}}, {"contact_face": "(110)", "contact_strains_percent": [3.9, -4.6], "area_angstrom2": 70.4, "formula": "Ga72N72Pb12Pt38", "electron_barrier_eV": 1.31, "hole_barrier_eV": 1.84, "interface_energy_J_per_m2": 1.32, "rough_electron_barrier_at_the_opposite_face_eV": 2.23, "k_mesh": [6, 2, 1], "largest_force_eV_per_angstrom": 0.085, "relaxation_settled": true, "thickest_mixed_layer_angstrom": 0.0, "contact_atoms": 50, "contact_atoms_over_3.6_angstrom_from_the_semiconductors": 33, "structure_from_the_learned_potential": {"lattice_angstrom": [[0.0, 5.523, 0.0], [-12.754, 0.0, 0.0], [-3.571, 1.799, 36.385]], "species": ["Pt", "Pt", "Pt", "Pt", "Pt", "Pt", "Pt", "Pt", "Pt", "Pb", "Pb", "Pb", "Pt", "Pt", "Pt", "Pt", "Pt", "N", "N", "N", "N", "N", "N", "N", "N", "Ga", "Ga", "Ga", "Ga", "Ga", "Ga", "Ga", "Ga", "N", "N", "N", "N", "N", "N", "N", "N", "Ga", "Ga", "Ga", "Ga", "Ga", "Ga", "Ga", "Ga", "N", "N", "N", "N", "N", "N", "N", "N", "Ga", "Ga", "Ga", "Ga", "Ga", "Ga", "Ga", "Ga", "N", "N", "N", "N", "N", "N", "N", "N", "Ga", "Ga", "Ga", "Ga", "Ga", "Ga", "Ga", "Ga", "N", "N", "N", "N", "N", "N", "N", "N", "Ga", "Ga", "Ga", "Ga", "Ga", "Ga", "Ga", "Ga", "N", "N", "N", "N", "N", "N", "N", "N", "Ga", "Ga", "Ga", "Ga", "Ga", "Ga", "Ga", "Ga", "N", "N", "N", "N", "N", "N", "N", "N", "Ga", "Ga", "Ga", "Ga", "Ga", "Ga", "Ga", "Ga", "N", "N", "N", "N", "N", "N", "N", "N", "Ga", "Ga", "Ga", "Ga", "Ga", "Ga", "Ga", "Ga", "N", "N", "N", "N", "N", "N", "N", "N", "Ga", "Ga", "Ga", "Ga", "Ga", "Ga", "Ga", "Ga", "Pt", "Pt", "Pt", "Pt", "Pt", "Pt", "Pb", "Pb", "Pb", "Pt", "Pt", "Pt", "Pt", "Pt", "Pt", "Pb", "Pb", "Pb", "Pt", "Pt", "Pt", "Pt", "Pt", "Pt", "Pt", "Pt", "Pt", "Pb", "Pb", "Pb", "Pt", "Pt", "Pt"], "cartesian_positions_angstrom": [[-6.37, 0.112, -15.429], [-2.14, 2.782, -15.357], [-10.579, 2.77, -15.354], [-10.645, 0.093, -15.326], [-2.076, 0.103, -15.316], [-6.368, 2.786, -15.337], [-4.296, 4.278, -14.242], [-8.431, 4.274, -14.227], [-12.738, 4.064, -14.23], [-12.757, 0.863, -12.893], [-4.613, 1.977, -12.93], [-8.13, 1.958, -12.929], [-6.36, 5.38, -12.821], [-1.903, 2.871, -12.717], [-10.118, 0.045, -12.707], [-10.833, 2.855, -12.72], [-2.639, 0.052, -12.697], [-6.373, 5.479, -10.718], [-3.158, 0.012, -10.659], [-9.589, 0.011, -10.666], [-7.963, 2.688, -10.684], [-4.784, 2.69, -10.682], [-1.599, 2.796, -10.627], [-11.147, 2.795, -10.632], [-12.751, 0.087, -10.638], [-4.764, 4.549, -10.156], [-7.982, 4.547, -10.161], [-12.749, 1.894, -9.99], [-1.556, 4.642, -10.06], [-11.19, 4.641, -10.063], [-6.373, 1.803, -10.051], [-9.563, 1.845, -10.019], [-3.182, 1.848, -10.017], [-4.776, 4.592, -8.145], [-7.973, 4.592, -8.148], [-12.751, 1.865, -8.049], [-6.374, 1.825, -8.091], [-9.569, 1.84, -8.067], [-1.588, 4.611, -8.08], [-11.162, 4.611, -8.082], [-3.18, 1.841, -8.065], [-12.751, 0.01, -7.455], [-6.375, 5.5, -7.498], [-4.785, 2.762, -7.477], [-7.965, 2.762, -7.479], [-9.554, 5.513, -7.474], [-3.196, 5.514, -7.472], [-1.597, 2.778, -7.441], [-11.152, 2.778, -7.442], [-9.558, -0.002, -5.509], [-11.155, 2.766, -5.49], [-6.376, -0.008, -5.525], [-7.967, 2.762, -5.514], [-3.194, -0.002, -5.508], [-4.785, 2.762, -5.512], [0.002, 0.005, -5.497], [-1.596, 2.765, -5.489], [-11.154, 4.608, -4.871], [0.002, 1.846, -4.868], [-7.966, 4.6, -4.876], [-9.558, 1.84, -4.876], [-4.785, 4.6, -4.876], [-6.376, 1.835, -4.882], [-1.596, 4.608, -4.87], [-3.192, 1.84, -4.876], [-11.16, 4.602, -2.917], [0.0, 1.841, -2.917], [-7.971, 4.602, -2.917], [-9.565, 1.841, -2.917], [-4.783, 4.602, -2.917], [-6.377, 1.841, -2.917], [-1.594, 4.602, -2.917], [-3.188, 1.841, -2.917], [-9.565, 0.0, -2.277], [-11.16, 2.761, -2.277], [-6.377, 0.0, -2.277], [-7.971, 2.761, -2.277], [-3.188, 0.0, -2.277], [-4.783, 2.761, -2.277], [0.0, 0.0, -2.277], [-1.594, 2.761, -2.277], [-9.565, 0.0, -0.32], [-11.16, 2.761, -0.32], [-6.377, 0.0, -0.32], [-7.971, 2.761, -0.32], [-3.188, 0.0, -0.32], [-4.783, 2.761, -0.32], [0.0, 0.0, -0.32], [-1.594, 2.761, -0.32], [-11.16, 4.602, 0.32], [0.0, 1.841, 0.32], [-7.971, 4.602, 0.32], [-9.565, 1.841, 0.32], [-4.783, 4.602, 0.32], [-6.377, 1.841, 0.32], [-1.594, 4.602, 0.32], [-3.188, 1.841, 0.32], [-11.16, 4.602, 2.277], [0.0, 1.841, 2.277], [-7.971, 4.602, 2.277], [-9.565, 1.841, 2.277], [-4.783, 4.602, 2.277], [-6.377, 1.841, 2.277], [-1.594, 4.602, 2.277], [-3.188, 1.841, 2.277], [-9.565, 0.0, 2.917], [-11.16, 2.761, 2.917], [-6.377, 0.0, 2.917], [-7.971, 2.761, 2.917], [-3.188, 0.0, 2.917], [-4.783, 2.761, 2.917], [0.0, 0.0, 2.917], [-1.594, 2.761, 2.917], [-9.569, -0.003, 4.874], [-11.158, 2.764, 4.884], [-6.382, -0.002, 4.874], [-7.974, 2.763, 4.869], [-3.184, -0.003, 4.868], [-4.783, 2.763, 4.873], [-0.003, -0.008, 4.869], [-1.593, 2.765, 4.878], [-11.163, 4.611, 5.519], [-0.002, 1.827, 5.495], [-7.979, 4.6, 5.512], [-9.558, 1.836, 5.507], [-4.779, 4.61, 5.502], [-6.382, 1.843, 5.499], [-1.594, 4.608, 5.521], [-3.189, 1.836, 5.497], [-3.188, 1.832, 7.447], [-0.006, 1.805, 7.446], [-6.383, 1.844, 7.45], [-4.776, 4.621, 7.456], [-9.55, 1.834, 7.464], [-7.991, 4.596, 7.473], [-11.167, 4.617, 7.489], [-1.596, 4.612, 7.491], [-11.169, 2.747, 8.022], [-4.78, 2.772, 8.044], [-1.588, 2.75, 8.049], [-6.39, 5.522, 8.075], [-7.963, 2.761, 8.116], [-9.565, 0.008, 8.139], [-3.194, 0.013, 8.14], [-0.007, 5.515, 8.169], [-11.194, 2.725, 9.935], [-4.766, 2.789, 9.976], [-1.566, 2.727, 9.973], [-6.419, 5.514, 10.014], [-7.944, 2.748, 10.095], [-9.573, 0.034, 10.14], [-3.194, 0.036, 10.142], [-0.012, 5.484, 10.221], [-9.612, 1.92, 10.683], [-6.301, 1.832, 10.671], [-11.121, 4.499, 10.722], [-3.183, 1.939, 10.706], [-4.83, 4.615, 10.737], [-1.646, 4.499, 10.749], [0.001, 1.866, 10.754], [-7.977, 4.588, 10.8], [-10.214, 3.339, 12.842], [-5.635, 0.584, 12.855], [-2.573, 3.259, 12.889], [-5.269, 3.345, 12.954], [0.009, 2.687, 13.106], [-7.778, 4.408, 13.282], [-8.08, 1.618, 13.522], [-3.066, 0.462, 13.53], [-11.823, 0.149, 13.605], [-1.234, 4.55, 15.079], [-9.785, 4.642, 15.28], [-5.771, 4.679, 15.281], [-1.393, 1.788, 15.262], [-10.052, 1.84, 15.324], [-5.732, 1.873, 15.316], [-3.529, 3.228, 16.434], [-7.785, 3.282, 16.735], [-12.041, 3.233, 16.662], [-3.543, 0.432, 16.532], [-7.816, 0.542, 16.647], [-12.081, 0.435, 16.635], [-1.46, 1.85, 18.118], [-1.477, 4.567, 18.095], [-5.612, 1.914, 18.149], [-5.608, 4.63, 18.119], [-9.942, 1.872, 18.147], [-9.936, 4.611, 18.174], [-3.534, 0.507, 19.437], [-7.751, 0.474, 19.435], [-12.106, 0.448, 19.448], [-3.552, 3.272, 19.761], [-7.785, 3.234, 19.761], [-12.088, 3.21, 19.726]]}, "structure_relaxed_in_r2scan": {"lattice_angstrom": [[0.0, 5.523, 0.0], [-12.754, 0.0, 0.0], [-3.596, 1.783, 36.411]], "species": ["Pt", "Pt", "Pt", "Pt", "Pt", "Pt", "Pt", "Pt", "Pt", "Pb", "Pb", "Pb", "Pt", "Pt", "Pt", "Pt", "Pt", "N", "N", "N", "N", "N", "N", "N", "N", "Ga", "Ga", "Ga", "Ga", "Ga", "Ga", "Ga", "Ga", "N", "N", "N", "N", "N", "N", "N", "N", "Ga", "Ga", "Ga", "Ga", "Ga", "Ga", "Ga", "Ga", "N", "N", "N", "N", "N", "N", "N", "N", "Ga", "Ga", "Ga", "Ga", "Ga", "Ga", "Ga", "Ga", "N", "N", "N", "N", "N", "N", "N", "N", "Ga", "Ga", "Ga", "Ga", "Ga", "Ga", "Ga", "Ga", "N", "N", "N", "N", "N", "N", "N", "N", "Ga", "Ga", "Ga", "Ga", "Ga", "Ga", "Ga", "Ga", "N", "N", "N", "N", "N", "N", "N", "N", "Ga", "Ga", "Ga", "Ga", "Ga", "Ga", "Ga", "Ga", "N", "N", "N", "N", "N", "N", "N", "N", "Ga", "Ga", "Ga", "Ga", "Ga", "Ga", "Ga", "Ga", "N", "N", "N", "N", "N", "N", "N", "N", "Ga", "Ga", "Ga", "Ga", "Ga", "Ga", "Ga", "Ga", "N", "N", "N", "N", "N", "N", "N", "N", "Ga", "Ga", "Ga", "Ga", "Ga", "Ga", "Ga", "Ga", "Pt", "Pt", "Pt", "Pt", "Pt", "Pt", "Pb", "Pb", "Pb", "Pt", "Pt", "Pt", "Pt", "Pt", "Pt", "Pb", "Pb", "Pb", "Pt", "Pt", "Pt", "Pt", "Pt", "Pt", "Pt", "Pt", "Pt", "Pb", "Pb", "Pb", "Pt", "Pt", "Pt"], "cartesian_positions_angstrom": [[-6.376, 0.072, -15.484], [-2.21, 2.778, -15.349], [-10.528, 2.77, -15.347], [-10.692, 0.117, -15.313], [-2.027, 0.132, -15.306], [-6.348, 2.723, -15.319], [-4.315, 4.312, -14.249], [-8.416, 4.3, -14.22], [-12.748, 4.031, -14.214], [-12.754, 0.837, -12.871], [-4.605, 2.012, -12.914], [-8.127, 1.992, -12.916], [-6.356, 5.387, -12.85], [-1.88, 2.877, -12.723], [-10.088, 0.056, -12.714], [-10.863, 2.872, -12.728], [-2.664, 0.053, -12.704], [-6.374, 5.48, -10.739], [-3.164, 0.009, -10.662], [-9.586, 0.009, -10.667], [-7.965, 2.69, -10.677], [-4.783, 2.692, -10.674], [-1.596, 2.793, -10.635], [-11.152, 2.793, -10.64], [-12.752, 0.077, -10.613], [-4.769, 4.554, -10.152], [-7.98, 4.553, -10.158], [-12.75, 1.895, -9.987], [-1.568, 4.63, -10.052], [-11.181, 4.629, -10.055], [-6.374, 1.796, -10.049], [-9.572, 1.841, -10.019], [-3.177, 1.842, -10.015], [-4.778, 4.591, -8.148], [-7.972, 4.591, -8.152], [-12.751, 1.866, -8.048], [-6.375, 1.822, -8.094], [-9.57, 1.84, -8.07], [-1.588, 4.61, -8.078], [-11.162, 4.61, -8.08], [-3.18, 1.84, -8.067], [-12.751, 0.01, -7.452], [-6.376, 5.498, -7.494], [-4.785, 2.76, -7.476], [-7.965, 2.76, -7.478], [-9.553, 5.512, -7.473], [-3.196, 5.512, -7.47], [-1.597, 2.777, -7.438], [-11.152, 2.777, -7.438], [-9.558, -0.003, -5.509], [-11.155, 2.764, -5.488], [-6.376, -0.008, -5.524], [-7.967, 2.761, -5.514], [-3.194, -0.003, -5.507], [-4.785, 2.761, -5.513], [0.001, 0.003, -5.494], [-1.596, 2.764, -5.488], [-11.155, 4.607, -4.871], [0.001, 1.844, -4.869], [-7.966, 4.599, -4.877], [-9.558, 1.839, -4.877], [-4.786, 4.599, -4.876], [-6.376, 1.835, -4.884], [-1.596, 4.607, -4.871], [-3.193, 1.84, -4.876], [-11.16, 4.602, -2.917], [0.0, 1.841, -2.917], [-7.971, 4.602, -2.917], [-9.565, 1.841, -2.917], [-4.783, 4.602, -2.917], [-6.377, 1.841, -2.917], [-1.594, 4.602, -2.917], [-3.188, 1.841, -2.917], [-9.565, 0.0, -2.277], [-11.16, 2.761, -2.277], [-6.377, 0.0, -2.277], [-7.971, 2.761, -2.277], [-3.188, 0.0, -2.277], [-4.783, 2.761, -2.277], [0.0, 0.0, -2.277], [-1.594, 2.761, -2.277], [-9.565, 0.0, -0.32], [-11.16, 2.761, -0.32], [-6.377, 0.0, -0.32], [-7.971, 2.761, -0.32], [-3.188, 0.0, -0.32], [-4.783, 2.761, -0.32], [0.0, 0.0, -0.32], [-1.594, 2.761, -0.32], [-11.16, 4.602, 0.32], [0.0, 1.841, 0.32], [-7.971, 4.602, 0.32], [-9.565, 1.841, 0.32], [-4.783, 4.602, 0.32], [-6.377, 1.841, 0.32], [-1.594, 4.602, 0.32], [-3.188, 1.841, 0.32], [-11.16, 4.602, 2.277], [0.0, 1.841, 2.277], [-7.971, 4.602, 2.277], [-9.565, 1.841, 2.277], [-4.783, 4.602, 2.277], [-6.377, 1.841, 2.277], [-1.594, 4.602, 2.277], [-3.188, 1.841, 2.277], [-9.565, 0.0, 2.917], [-11.16, 2.761, 2.917], [-6.377, 0.0, 2.917], [-7.971, 2.761, 2.917], [-3.188, 0.0, 2.917], [-4.783, 2.761, 2.917], [0.0, 0.0, 2.917], [-1.594, 2.761, 2.917], [-9.57, -0.001, 4.873], [-11.159, 2.764, 4.886], [-6.382, -0.001, 4.875], [-7.972, 2.764, 4.868], [-3.183, -0.0, 4.872], [-4.781, 2.764, 4.874], [-0.004, -0.008, 4.869], [-1.594, 2.766, 4.88], [-11.164, 4.613, 5.519], [-0.003, 1.826, 5.495], [-7.981, 4.601, 5.507], [-9.557, 1.838, 5.505], [-4.779, 4.611, 5.501], [-6.38, 1.845, 5.497], [-1.594, 4.609, 5.524], [-3.188, 1.838, 5.501], [-3.187, 1.837, 7.455], [-0.006, 1.805, 7.444], [-6.378, 1.848, 7.447], [-4.776, 4.622, 7.455], [-9.546, 1.838, 7.459], [-7.992, 4.599, 7.464], [-11.168, 4.622, 7.489], [-1.597, 4.613, 7.498], [-11.168, 2.748, 8.023], [-4.78, 2.775, 8.054], [-1.582, 2.749, 8.06], [-6.393, 5.523, 8.068], [-7.958, 2.764, 8.114], [-9.563, 0.012, 8.134], [-3.197, 0.014, 8.139], [-0.008, 5.517, 8.178], [-11.196, 2.723, 9.927], [-4.765, 2.792, 9.988], [-1.551, 2.725, 9.99], [-6.427, 5.509, 9.997], [-7.932, 2.753, 10.087], [-9.57, 0.039, 10.127], [-3.206, 0.038, 10.14], [-0.017, 5.484, 10.23], [-9.601, 1.929, 10.685], [-6.3, 1.822, 10.68], [-11.116, 4.503, 10.711], [-3.178, 1.944, 10.721], [-4.85, 4.629, 10.733], [-1.663, 4.504, 10.746], [0.02, 1.871, 10.786], [-7.978, 4.59, 10.8], [-10.169, 3.378, 12.806], [-5.629, 0.703, 12.881], [-2.484, 3.172, 12.936], [-5.163, 3.456, 12.967], [0.12, 2.555, 13.214], [-7.738, 4.45, 13.301], [-8.07, 1.685, 13.599], [-3.017, 0.376, 13.513], [-11.803, 0.012, 13.662], [-1.164, 4.469, 15.065], [-9.684, 4.642, 15.296], [-5.785, 4.745, 15.251], [-1.426, 1.711, 15.282], [-10.216, 1.826, 15.258], [-5.639, 1.941, 15.315], [-3.496, 3.24, 16.502], [-7.761, 3.308, 16.753], [-12.079, 3.178, 16.756], [-3.572, 0.447, 16.572], [-7.79, 0.593, 16.627], [-12.108, 0.374, 16.674], [-1.46, 1.833, 18.167], [-1.54, 4.58, 18.087], [-5.69, 1.932, 18.17], [-5.593, 4.65, 18.097], [-9.916, 1.833, 18.091], [-9.951, 4.585, 18.154], [-3.578, 0.54, 19.508], [-7.774, 0.443, 19.476], [-12.101, 0.408, 19.51], [-3.582, 3.316, 19.738], [-7.842, 3.206, 19.737], [-12.093, 3.17, 19.703]]}}], "notes_on_the_results": {"notes": ["the search could add or remove atoms at the chemical potentials given, as if from a reservoir, and the interface energy includes what that gained; had the two crystals been their only source, with pure elements left over, the same cells would give 0.98 J/m², or less if those elements reacted in turn"]}, "run_times": ["structure search with the learned potential PET-MAD, 2 runs (74 to 194 atoms): 512 to 1,003 s each on 16 vCPUs (AMD EPYC).", "r²SCAN relaxation in our DFT code, 2 runs (74 to 194 atoms): 111 to 366 s each on 16 vCPUs (AMD EPYC).", "r²SCAN single point in our DFT code (74 atoms): 151 s on 16 vCPUs (AMD EPYC).", "r²SCAN single point in our DFT code (194 atoms): 282 s on 16 vCPUs (AMD EPYC)."]}